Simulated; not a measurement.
{"material": "amorphous Hf₁O₁.₂₂N₀.₅₂ on Si₃Ge", "family": "amorphous insulators on silicon, germanium and other cubic channels", "design": {"channel": "Si3Ge", "host": "Hf", "guest": "Hf", "share": 0.5, "nitrogen": 0.3}, "what": "one periodic stack of amorphous Hf₁O₁.₂₂N₀.₅₂ and Si₃Ge(001), with two interfaces", "formula": "Hf42Ge24N26O61Si64", "method": "A stack is periodic, with two abrupt interfaces on Si₃Ge(001), and has no native oxide, interlayer, hydrogen or fixed charge. The insulator has just enough extra anions to take the electrons of the faces' cut bonds. The channel is an unstrained, ordered cell of eight atoms, and not a random alloy. The insulator was melted and quenched between the faces by the learned potential PET-MAD, with every mass set to 25 u, under restraints that keep the channel whole, its back bonds free of anions, the anions apart and the film unpolarised. Then r²SCAN relaxed it for up to about eight steps at one k-point, with the channel's inner planes held, and lined up the two sides by the potentials at their atoms. The insulator's edges are medians over 6 cells of the glass alone, which PET-MAD quenched and r²SCAN relaxed. They are from PBE0 with 1/ε∞ of exact exchange, in one snapshot of PET-MAD's zero-point and 300 K vibrations. The channel's edges are HSE06's at r²SCAN's lattice, with the valence edge raised as spin–orbit coupling raises r²SCAN's. The code is our DFT code, but for the channel's lattice and spin–orbit shift and the glass's ε∞, which are VASP's.", "check_against_measurements": {"summary": "This method failed its check, against internal photoemission from one group on 12 channels and photoemission from seven groups on silicon. Between channels, a change in the insulator's conduction edge over the channel's valence edge was 0.68 eV off (root mean square), where 0.5 was allowed and predicting no change gives 0.70. A change of insulator was 0.69 eV off for electrons, against 0.64, and 0.87 for holes, against 0.92. Without silica, both were about twice as far off as predicting no change. Against internal photoemission, the conduction edges of insulators other than silica lay 0.5 eV too low on silicon, on average, and 0.5 eV too high on germanium. Barriers for holes were 0.7 eV too high on average, and Al₂O₃'s and HfO₂'s on silicon 0.9 to 2.3 eV too high. Nine of the alloy channels weren't compared, SiGe among them. The channel's gap, which the barrier for electrons subtracts, is unchecked, as are the density, the permittivity and the bonds.", "properties": {}}, "caveats": ["The potential feels no long-range field, and it sets where the ions near the interface end up, and so the interface's dipole. Melting eight pairs again in r²SCAN moved their mean barriers by up to 0.7 eV, and the standard errors leave that out.", "A stack has a gap if r²SCAN gives it over 0.3 eV at its one k-point. The others are averaged in, and the mean is unsound if they are the majority.", "By our own rule, a cell is partly crystallised if its cations' strongest Bragg peak is over half a perfect crystal's. Glassy ones have 0.15 to 0.4 of it, and some lie between.", "The hybrid's gaps of these glasses can miss those of real films by about 2 eV either way. Silica's is 9.9 eV against a measured 8.9 (Afanas'ev and Stesmans, 2000)."], "against_photoemission": "This very pair wasn't compared. In the check's HfO₂ on Si, the insulator's conduction edge over the channel's valence edge is 0.65 eV below the median of 3 series of measurements (whose values span 0.1 eV), and the barrier for holes is 1.12 eV above the median of 6 series of measurements (whose values span 0.6 eV). Nitrogen moves the valence edge, and this design may miss by another amount.", "this_stack": {"electron_barrier_ev": 1.073, "hole_barrier_ev": 2.32, "r2scan_gap_at_one_k_point_ev": 0.374}, "mean_of_all_stacks": {"electron_barrier_ev": 1.477, "hole_barrier_ev": 1.916, "percent_with_a_gap": 70.0}, "partly_crystallised": false, "strongest_bragg_peak_of_the_cations": 0.352, "mean_atom_of_the_channel_faces": {"bonds_to_insulator_anions": 1.938, "bonds_to_insulator_cations": 0.062, "bonds_along_the_face": 0.0, "share_with_under_four_bonds": 0.062}, "largest_force_left_ev_angstrom": 0.047, "quench_ps": 13.8, "structure_from_learned_potential": {"lattice_angstrom": [[10.99, 0.0, 0.0], [0.0, 10.99, 0.0], [0.0, 0.0, 29.755]], "sites_fractional": [["Si", 0.0312, 0.0048, 0.4702], ["Si", 0.222, 0.2214, 0.4633], ["Si", 0.9889, 0.4846, 0.4639], ["Si", 0.278, 0.7811, 0.4713], ["Si", 0.4744, 0.995, 0.4627], ["Si", 0.7941, 0.2863, 0.4782], ["Si", 0.5116, 0.5316, 0.4696], ["Si", 0.7307, 0.7191, 0.4681], ["Ge", 0.1213, 0.3689, 0.4169], ["Si", 0.3698, 0.1266, 0.4143], ["Ge", 0.1284, 0.8693, 0.4193], ["Si", 0.3788, 0.6364, 0.4209], ["Ge", 0.6266, 0.3704, 0.4258], ["Si", 0.8827, 0.1283, 0.4268], ["Ge", 0.6243, 0.8737, 0.4225], ["Si", 0.8755, 0.6238, 0.419], ["Si", 0.9961, 0.2436, 0.3713], ["Ge", 0.2465, 0.9979, 0.3688], ["Si", 0.9987, 0.7483, 0.3715], ["Ge", 0.2531, 0.5037, 0.3727], ["Si", 0.5019, 0.2524, 0.3718], ["Ge", 0.7534, 0.0048, 0.3751], ["Si", 0.5015, 0.7533, 0.3712], ["Ge", 0.7486, 0.498, 0.372], ["Si", 0.1236, 0.1264, 0.3232], ["Si", 0.3764, 0.3736, 0.3232], ["Si", 0.1236, 0.6264, 0.3232], ["Si", 0.3764, 0.8736, 0.3232], ["Si", 0.6236, 0.1264, 0.3232], ["Si", 0.8764, 0.3736, 0.3232], ["Si", 0.6236, 0.6264, 0.3232], ["Si", 0.8764, 0.8736, 0.3232], ["Si", 0.9986, 0.0014, 0.278], ["Si", 0.2514, 0.2486, 0.278], ["Si", 0.9986, 0.5014, 0.278], ["Si", 0.2514, 0.7486, 0.278], ["Si", 0.4986, 0.0014, 0.278], ["Si", 0.7514, 0.2486, 0.278], ["Si", 0.4986, 0.5014, 0.278], ["Si", 0.7514, 0.7486, 0.278], ["Ge", 0.1236, 0.3736, 0.2319], ["Si", 0.3764, 0.1264, 0.2319], ["Ge", 0.1236, 0.8736, 0.2319], ["Si", 0.3764, 0.6264, 0.2319], ["Ge", 0.6236, 0.3736, 0.2319], ["Si", 0.8764, 0.1264, 0.2319], ["Ge", 0.6236, 0.8736, 0.2319], ["Si", 0.8764, 0.6264, 0.2319], ["Si", 0.9986, 0.2486, 0.1847], ["Ge", 0.2514, 0.0014, 0.1847], ["Si", 0.9986, 0.7486, 0.1847], ["Ge", 0.2514, 0.5014, 0.1847], ["Si", 0.4986, 0.2486, 0.1847], ["Ge", 0.7514, 0.0014, 0.1847], ["Si", 0.4986, 0.7486, 0.1847], ["Ge", 0.7514, 0.5014, 0.1847], ["Si", 0.1236, 0.1264, 0.1385], ["Si", 0.3764, 0.3736, 0.1385], ["Si", 0.1236, 0.6264, 0.1385], ["Si", 0.3764, 0.8736, 0.1385], ["Si", 0.6236, 0.1264, 0.1385], ["Si", 0.8764, 0.3736, 0.1385], ["Si", 0.6236, 0.6264, 0.1385], ["Si", 0.8764, 0.8736, 0.1385], ["Si", 0.9994, 0.0047, 0.0903], ["Si", 0.2532, 0.2477, 0.0927], ["Si", 0.9927, 0.5047, 0.0953], ["Si", 0.2424, 0.7594, 0.0929], ["Si", 0.5054, 0.9999, 0.0929], ["Si", 0.7507, 0.2516, 0.0925], ["Si", 0.4977, 0.5035, 0.094], ["Si", 0.7473, 0.7578, 0.0916], ["Ge", 0.1105, 0.3692, 0.0523], ["Si", 0.3914, 0.131, 0.0479], ["Ge", 0.1213, 0.8834, 0.0397], ["Si", 0.3766, 0.637, 0.0522], ["Ge", 0.616, 0.375, 0.0463], ["Si", 0.8857, 0.1424, 0.0452], ["Ge", 0.6314, 0.8856, 0.0407], ["Si", 0.8835, 0.6435, 0.0482], ["Si", 0.9827, 0.2833, 0.9942], ["Ge", 0.2817, 0.0011, 0.9977], ["Si", 0.0209, 0.7292, 0.9934], ["Ge", 0.2253, 0.5206, 0.0143], ["Si", 0.522, 0.2331, 0.995], ["Ge", 0.7526, 0.0472, 0.9936], ["Si", 0.4768, 0.7687, 0.003], ["Ge", 0.7789, 0.4873, 0.0111], ["N", 0.601, 0.0937, 0.7369], ["O", 0.3396, 0.6863, 0.8854], ["O", 0.7755, 0.1465, 0.8716], ["Hf", 0.4306, 0.1933, 0.7352], ["Hf", 0.5495, 0.8489, 0.6293], ["Hf", 0.6576, 0.1376, 0.8055], ["Hf", 0.9453, 0.9729, 0.7944], ["O", 0.3962, 0.3788, 0.7228], ["N", 0.3113, 0.529, 0.8019], ["O", 0.7804, 0.4628, 0.6021], ["Hf", 0.2745, 0.2809, 0.9307], ["Hf", 0.5139, 0.7308, 0.8985], ["N", 0.4035, 0.8775, 0.6753], ["Hf", 0.5167, 0.9181, 0.735], ["N", 0.4338, 0.4724, 0.5142], ["O", 0.0564, 0.1622, 0.7675], ["O", 0.4133, 0.6143, 0.709], ["Hf", 0.5562, 0.2672, 0.6359], ["Hf", 0.8209, 0.4452, 0.6744], ["N", 0.0689, 0.1988, 0.6299], ["N", 0.3436, 0.0381, 0.7528], ["O", 0.7621, 0.3354, 0.8009], ["N", 0.4128, 0.1816, 0.6629], ["N", 0.8668, 0.8112, 0.7628], ["N", 0.8319, 0.6163, 0.8259], ["Hf", 0.851, 0.8013, 0.575], ["O", 0.2688, 0.275, 0.7834], ["O", 0.1027, 0.732, 0.7222], ["O", 0.5814, 0.5038, 0.7727], ["O", 0.2543, 0.4153, 0.9718], ["O", 0.0217, 0.9149, 0.5154], ["O", 0.1203, 0.9397, 0.7745], ["Hf", 0.0328, 0.6662, 0.6608], ["O", 0.7266, 0.2249, 0.5211], ["Hf", 0.2276, 0.4354, 0.7443], ["Hf", 0.8945, 0.0793, 0.611], ["N", 0.0319, 0.2449, 0.9401], ["O", 0.5434, 0.3999, 0.8639], ["O", 0.1821, 0.0043, 0.681], ["O", 0.0488, 0.4581, 0.7757], ["N", 0.8876, 0.4018, 0.9787], ["N", 0.2242, 0.0215, 0.5799], ["Hf", 0.326, 0.6317, 0.647], ["Hf", 0.3819, 0.3573, 0.831], ["O", 0.1284, 0.6298, 0.9872], ["Hf", 0.9747, 0.651, 0.7752], ["N", 0.6826, 0.5869, 0.6744], ["O", 0.275, 0.4984, 0.6022], ["O", 0.8846, 0.7652, 0.655], ["Hf", 0.941, 0.4055, 0.9083], ["Hf", 0.4641, 0.2792, 0.5072], ["Hf", 0.4565, 0.6523, 0.7788], ["O", 0.5303, 0.6844, 0.9621], ["N", 0.6463, 0.9548, 0.8197], ["O", 0.9477, 0.1515, 0.5549], ["O", 0.2601, 0.4192, 0.8809], ["O", 0.1908, 0.531, 0.6834], ["N", 0.6637, 0.3334, 0.6931], ["N", 0.1241, 0.1208, 0.4868], ["O", 0.5015, 0.9974, 0.5984], ["Hf", 0.3333, 0.0312, 0.6367], ["Hf", 0.3923, 0.042, 0.8928], ["O", 0.9064, 0.0615, 0.6841], ["O", 0.5245, 0.909, 0.9074], ["Hf", 0.2352, 0.8771, 0.7277], ["N", 0.6496, 0.1651, 0.9713], ["O", 0.8311, 0.1174, 0.7764], ["O", 0.0602, 0.0623, 0.8467], ["Hf", 0.9196, 0.726, 0.8795], ["O", 0.8968, 0.5843, 0.7147], ["Hf", 0.0693, 0.1445, 0.6942], ["Hf", 0.6364, 0.0969, 0.557], ["Hf", 0.7618, 0.7476, 0.7062], ["Hf", 0.7531, 0.1622, 0.7012], ["O", 0.7146, 0.7704, 0.8906], ["O", 0.9725, 0.6559, 0.5812], ["O", 0.5062, 0.2467, 0.7966], ["N", 0.8835, 0.4064, 0.4977], ["O", 0.9861, 0.9145, 0.6017], ["O", 0.8023, 0.7591, 0.5132], ["Hf", 0.2439, 0.4685, 0.5345], ["Hf", 0.139, 0.867, 0.5652], ["O", 0.558, 0.1282, 0.8745], ["Hf", 0.2094, 0.5874, 0.8594], ["O", 0.3167, 0.2016, 0.8649], ["O", 0.3773, 0.867, 0.9848], ["O", 0.9676, 0.2901, 0.8547], ["N", 0.8807, 0.898, 0.8536], ["Hf", 0.9487, 0.478, 0.5609], ["N", 0.2783, 0.0875, 0.9458], ["N", 0.5195, 0.0889, 0.5041], ["O", 0.9595, 0.7586, 0.9453], ["O", 0.6259, 0.6202, 0.4866], ["O", 0.8944, 0.3015, 0.714], ["O", 0.2309, 0.7448, 0.5222], ["O", 0.3694, 0.8064, 0.7674], ["O", 0.7653, 0.9704, 0.5734], ["Hf", 0.549, 0.4757, 0.7067], ["O", 0.5247, 0.2546, 0.5697], ["O", 0.1842, 0.7416, 0.6293], ["O", 0.3796, 0.8879, 0.4809], ["N", 0.4617, 0.2886, 0.946], ["O", 0.4701, 0.6856, 0.6109], ["O", 0.9891, 0.4806, 0.6416], ["O", 0.0338, 0.5541, 0.8943], ["Hf", 0.1239, 0.1795, 0.5561], ["O", 0.1606, 0.3055, 0.7019], ["Hf", 0.704, 0.9642, 0.8866], ["Hf", 0.9411, 0.3002, 0.7843], ["Hf", 0.6236, 0.2704, 0.909], ["O", 0.0719, 0.7021, 0.8311], ["O", 0.0796, 0.5371, 0.5055], ["Hf", 0.7188, 0.7823, 0.8108], ["Hf", 0.6908, 0.4818, 0.8299], ["O", 0.8325, 0.0122, 0.9406], ["O", 0.6888, 0.7422, 0.5983], ["O", 0.6581, 0.8876, 0.6813], ["O", 0.76, 0.4109, 0.8937], ["O", 0.5678, 0.6567, 0.8376], ["N", 0.0998, 0.3735, 0.5682], ["O", 0.5048, 0.4513, 0.6361], ["Hf", 0.1427, 0.379, 0.6371], ["Hf", 0.2204, 0.0897, 0.8049], ["N", 0.7167, 0.1571, 0.6309], ["Hf", 0.9507, 0.1216, 0.893], ["Hf", 0.6286, 0.5701, 0.609], ["N", 0.2781, 0.2828, 0.5153], ["N", 0.6118, 0.7571, 0.7542], ["O", 0.3012, 0.969, 0.846]]}, "structure_after_r2scan": {"lattice_angstrom": [[10.99, 0.0, 0.0], [0.0, 10.99, 0.0], [0.0, 0.0, 29.755]], "sites_fractional": [["Si", 0.0255, 0.9938, 0.4693], ["Si", 0.2184, 0.21, 0.4618], ["Si", 0.9912, 0.4783, 0.4597], ["Si", 0.2798, 0.7781, 0.4674], ["Si", 0.4765, 0.991, 0.4588], ["Si", 0.7918, 0.2811, 0.4737], ["Si", 0.5116, 0.5237, 0.4648], ["Si", 0.722, 0.7184, 0.4586], ["Ge", 0.1213, 0.3596, 0.4145], ["Si", 0.371, 0.1245, 0.4128], ["Ge", 0.1268, 0.865, 0.4181], ["Si", 0.3775, 0.6312, 0.4187], ["Ge", 0.6284, 0.3659, 0.4232], ["Si", 0.8809, 0.121, 0.4263], ["Ge", 0.6189, 0.8712, 0.4164], ["Si", 0.8784, 0.6219, 0.4169], ["Si", 0.9924, 0.2378, 0.3699], ["Ge", 0.2447, 0.9963, 0.3681], ["Si", 0.9984, 0.7471, 0.3698], ["Ge", 0.2511, 0.5005, 0.3715], ["Si", 0.5013, 0.2508, 0.3704], ["Ge", 0.753, 0.004, 0.3728], ["Si", 0.4963, 0.7492, 0.3685], ["Ge", 0.7493, 0.4973, 0.3706], ["Si", 0.1236, 0.1264, 0.3232], ["Si", 0.3764, 0.3736, 0.3232], ["Si", 0.1236, 0.6264, 0.3232], ["Si", 0.3764, 0.8736, 0.3232], ["Si", 0.6236, 0.1264, 0.3232], ["Si", 0.8764, 0.3736, 0.3232], ["Si", 0.6236, 0.6264, 0.3232], ["Si", 0.8764, 0.8736, 0.3232], ["Si", 0.9986, 0.0014, 0.278], ["Si", 0.2514, 0.2486, 0.278], ["Si", 0.9986, 0.5014, 0.278], ["Si", 0.2514, 0.7486, 0.278], ["Si", 0.4986, 0.0014, 0.278], ["Si", 0.7514, 0.2486, 0.278], ["Si", 0.4986, 0.5014, 0.278], ["Si", 0.7514, 0.7486, 0.278], ["Ge", 0.1236, 0.3736, 0.2319], ["Si", 0.3764, 0.1264, 0.2319], ["Ge", 0.1236, 0.8736, 0.2319], ["Si", 0.3764, 0.6264, 0.2319], ["Ge", 0.6236, 0.3736, 0.2319], ["Si", 0.8764, 0.1264, 0.2319], ["Ge", 0.6236, 0.8736, 0.2319], ["Si", 0.8764, 0.6264, 0.2319], ["Si", 0.9986, 0.2486, 0.1847], ["Ge", 0.2514, 0.0014, 0.1847], ["Si", 0.9986, 0.7486, 0.1847], ["Ge", 0.2514, 0.5014, 0.1847], ["Si", 0.4986, 0.2486, 0.1847], ["Ge", 0.7514, 0.0014, 0.1847], ["Si", 0.4986, 0.7486, 0.1847], ["Ge", 0.7514, 0.5014, 0.1847], ["Si", 0.1236, 0.1264, 0.1385], ["Si", 0.3764, 0.3736, 0.1385], ["Si", 0.1236, 0.6264, 0.1385], ["Si", 0.3764, 0.8736, 0.1385], ["Si", 0.6236, 0.1264, 0.1385], ["Si", 0.8764, 0.3736, 0.1385], ["Si", 0.6236, 0.6264, 0.1385], ["Si", 0.8764, 0.8736, 0.1385], ["Si", 0.0013, 0.0015, 0.0901], ["Si", 0.2548, 0.2458, 0.0923], ["Si", 0.9965, 0.4994, 0.095], ["Si", 0.2446, 0.7559, 0.0923], ["Si", 0.5069, 0.998, 0.0921], ["Si", 0.7517, 0.2506, 0.0917], ["Si", 0.4995, 0.501, 0.0934], ["Si", 0.7499, 0.7548, 0.0912], ["Ge", 0.1146, 0.3662, 0.05], ["Si", 0.3884, 0.1247, 0.0463], ["Ge", 0.1212, 0.8773, 0.0386], ["Si", 0.3775, 0.6324, 0.0506], ["Ge", 0.6113, 0.3684, 0.0436], ["Si", 0.8873, 0.1386, 0.0445], ["Ge", 0.6328, 0.8807, 0.0395], ["Si", 0.8854, 0.637, 0.0478], ["Si", 0.9847, 0.2776, 0.9932], ["Ge", 0.2807, 0.9931, 0.9958], ["Si", 0.0231, 0.72, 0.9935], ["Ge", 0.2292, 0.5164, 0.0113], ["Si", 0.5191, 0.221, 0.992], ["Ge", 0.754, 0.0417, 0.9931], ["Si", 0.4775, 0.7652, 0.0019], ["Ge", 0.7854, 0.474, 0.0137], ["N", 0.6044, 0.0891, 0.7347], ["O", 0.3453, 0.6779, 0.8829], ["O", 0.7784, 0.1411, 0.8722], ["Hf", 0.4334, 0.1876, 0.7327], ["Hf", 0.5658, 0.8502, 0.6248], ["Hf", 0.6595, 0.1317, 0.8036], ["Hf", 0.9495, 0.9664, 0.7943], ["O", 0.4002, 0.3742, 0.7202], ["N", 0.3137, 0.5228, 0.8002], ["O", 0.7795, 0.4489, 0.6002], ["Hf", 0.2673, 0.273, 0.9289], ["Hf", 0.5182, 0.7249, 0.8978], ["N", 0.421, 0.8804, 0.6718], ["Hf", 0.5273, 0.9091, 0.7308], ["N", 0.4307, 0.4631, 0.5083], ["O", 0.0601, 0.1554, 0.765], ["O", 0.4202, 0.6106, 0.7063], ["Hf", 0.5583, 0.2677, 0.6328], ["Hf", 0.8286, 0.4417, 0.6737], ["N", 0.0702, 0.189, 0.6274], ["N", 0.3422, 0.036, 0.7505], ["O", 0.7621, 0.3294, 0.7988], ["N", 0.418, 0.1774, 0.6596], ["N", 0.875, 0.8024, 0.7628], ["N", 0.8335, 0.6089, 0.8251], ["Hf", 0.8547, 0.8034, 0.5598], ["O", 0.2721, 0.2693, 0.7811], ["O", 0.1183, 0.7218, 0.7249], ["O", 0.5838, 0.4983, 0.7715], ["O", 0.2601, 0.4119, 0.9683], ["O", 0.0117, 0.9004, 0.5138], ["O", 0.1239, 0.9342, 0.7734], ["Hf", 0.0532, 0.658, 0.6667], ["O", 0.7269, 0.2251, 0.5181], ["Hf", 0.2285, 0.425, 0.7426], ["Hf", 0.8946, 0.0674, 0.6096], ["N", 0.036, 0.239, 0.939], ["O", 0.5437, 0.3921, 0.8624], ["O", 0.1879, 0.9932, 0.6779], ["O", 0.0525, 0.4473, 0.7746], ["N", 0.8871, 0.3932, 0.9768], ["N", 0.2257, 0.0096, 0.5777], ["Hf", 0.3418, 0.6082, 0.6423], ["Hf", 0.3835, 0.3504, 0.8297], ["O", 0.1328, 0.6251, 0.9831], ["Hf", 0.9757, 0.6392, 0.7778], ["N", 0.6925, 0.5828, 0.6726], ["O", 0.2772, 0.4812, 0.5983], ["O", 0.9083, 0.7541, 0.658], ["Hf", 0.9411, 0.3974, 0.9068], ["Hf", 0.4616, 0.2717, 0.5043], ["Hf", 0.4591, 0.6468, 0.7779], ["O", 0.5337, 0.6807, 0.9612], ["N", 0.6587, 0.949, 0.8182], ["O", 0.9463, 0.1371, 0.5524], ["O", 0.257, 0.4096, 0.8783], ["O", 0.2, 0.5198, 0.6809], ["N", 0.6661, 0.3311, 0.6894], ["N", 0.1222, 0.1074, 0.4845], ["O", 0.5034, 0.9925, 0.5932], ["Hf", 0.3418, 0.0241, 0.6338], ["Hf", 0.3945, 0.0375, 0.8921], ["O", 0.9083, 0.0586, 0.6815], ["O", 0.5261, 0.903, 0.9038], ["Hf", 0.2424, 0.8765, 0.7282], ["N", 0.6473, 0.1531, 0.9684], ["O", 0.8359, 0.1123, 0.776], ["O", 0.0635, 0.0591, 0.845], ["Hf", 0.9189, 0.7226, 0.8805], ["O", 0.9035, 0.5731, 0.7163], ["Hf", 0.0754, 0.1332, 0.6922], ["Hf", 0.6385, 0.0956, 0.5537], ["Hf", 0.7759, 0.7413, 0.7042], ["Hf", 0.7538, 0.1598, 0.6983], ["O", 0.7183, 0.7638, 0.8895], ["O", 0.9457, 0.6432, 0.5635], ["O", 0.5074, 0.2409, 0.7942], ["N", 0.8833, 0.4011, 0.4921], ["O", 0.9829, 0.9028, 0.5976], ["O", 0.7819, 0.7875, 0.5007], ["Hf", 0.2404, 0.4543, 0.5306], ["Hf", 0.1423, 0.8552, 0.5653], ["O", 0.5605, 0.122, 0.8705], ["Hf", 0.2119, 0.5802, 0.8588], ["O", 0.3162, 0.1945, 0.8628], ["O", 0.3803, 0.8624, 0.9807], ["O", 0.9687, 0.2824, 0.8533], ["N", 0.8885, 0.8955, 0.8551], ["Hf", 0.9379, 0.4643, 0.5572], ["N", 0.2717, 0.0774, 0.9431], ["N", 0.527, 0.085, 0.4994], ["O", 0.9579, 0.7512, 0.9459], ["O", 0.6249, 0.6164, 0.4798], ["O", 0.896, 0.2965, 0.7123], ["O", 0.2308, 0.7462, 0.5183], ["O", 0.3822, 0.8042, 0.7641], ["O", 0.7601, 0.966, 0.5721], ["Hf", 0.5533, 0.473, 0.706], ["O", 0.5236, 0.2509, 0.5667], ["O", 0.1909, 0.7233, 0.625], ["O", 0.3802, 0.886, 0.4761], ["N", 0.4582, 0.271, 0.9422], ["O", 0.4809, 0.6876, 0.6093], ["O", 0.9926, 0.4811, 0.6385], ["O", 0.0325, 0.5453, 0.8932], ["Hf", 0.1218, 0.1693, 0.5544], ["O", 0.1635, 0.2962, 0.6986], ["Hf", 0.7076, 0.9589, 0.8862], ["Hf", 0.9427, 0.2898, 0.7834], ["Hf", 0.6251, 0.2611, 0.9071], ["O", 0.0747, 0.6958, 0.8316], ["O", 0.0892, 0.5255, 0.4992], ["Hf", 0.721, 0.7754, 0.8086], ["Hf", 0.6916, 0.474, 0.8293], ["O", 0.8366, 0.0061, 0.9401], ["O", 0.7028, 0.7367, 0.5929], ["O", 0.672, 0.8804, 0.6786], ["O", 0.7601, 0.4037, 0.8922], ["O", 0.57, 0.6521, 0.8359], ["N", 0.0949, 0.3637, 0.5651], ["O", 0.5026, 0.4577, 0.6344], ["Hf", 0.1406, 0.3718, 0.6341], ["Hf", 0.2238, 0.0865, 0.8046], ["N", 0.7167, 0.1527, 0.6283], ["Hf", 0.9541, 0.1119, 0.8929], ["Hf", 0.6394, 0.5704, 0.6082], ["N", 0.2763, 0.2709, 0.5128], ["N", 0.6197, 0.7489, 0.7517], ["O", 0.3081, 0.9639, 0.8442]]}, "definitions": "The barrier for holes is the channel's valence edge less the insulator's, and that for electrons is the insulator's conduction edge less the channel's. By our own rule, the glass's valence edge passes over one filled level for every 20 anions, which in oxides usually puts it 0.2 to 0.7 eV under the highest, and with nitrogen can put it further. Its conduction edge passes over up to as many empty levels that are spread over fewer than ten atoms.", "run_times": ["r²SCAN and HSE06 on the channel's crystal in our DFT code (8 atoms): 120 s on 16 vCPUs (Intel Xeon).", "melt, quench and vibrations of the glass with PET-MAD, 6 runs (104 atoms): 945 to 2,884 s each on 4 vCPUs (AMD EPYC, Intel Xeon).", "r²SCAN relaxation of the glass in our DFT code, 6 runs (104 atoms): 218 to 362 s each on 16 vCPUs (AMD EPYC, Intel Xeon).", "levels of the glass in our DFT code, once with HSE06 and twice with dielectric-dependent PBE0, 6 runs (104 atoms): 527 to 971 s each on 16 vCPUs (AMD EPYC, Intel Xeon).", "melt and quench of the insulator on the channel with PET-MAD, 10 runs (217 atoms): 574 to 1,238 s each on 16 vCPUs (AMD EPYC, Intel Xeon).", "r²SCAN relaxation of the stack in our DFT code, 10 runs (217 atoms): 210 to 657 s each on 16 vCPUs (AMD EPYC, Intel Xeon)."]}